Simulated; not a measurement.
{"fragment": "cyclo[CCH(O)CH2CH2CCHCH2CH2]", "formula": "C8H10O", "face": "Rh(100)", "about": "Part of a network of reactions for the thermal atomic layer deposition of Rh on itself. The slab was cut from the crystal at rev-vdW-DF2's lattice (a = 3.811 Å), and is 7.6 Å thick, with its lowest 60% of atoms held. In rev-vdW-DF2 its surface energy is 14% above that of the lowest face that was tried, (111). In rev-vdW-DF2's tests of this slab with Cl, CO and an adatom, a finer k-mesh than the energies' moved an energy of adsorption by up to 0.01 eV (0.6%), a wider cell (where the site was the same) by 0.007 eV (0.4%), and more held layers by 0.02 eV (1.1%), where the percentages are of those energies' mean size.", "method": "Plane-wave PAW DFT. rev-vdW-DF2 made the structures and vibrations, from starts that learned potentials proposed, and r²SCAN+rVV10, optB88-vdW and RPBE are single points on those structures. optB88-vdW is close kin to rev-vdW-DF2, so their agreement shows little, and RPBE has no dispersion, so it binds large fragments too weakly. A star marks what is adsorbed. Each fragment is alone in its cell on a clean face, where a film that grows is crowded and rough. Energies are electronic, with no zero-point energy unless they say so. The slab is Rh80, with its lowest 48 atoms held, in a cell of 1.16 nm² by 25 Å, with a dipole correction. Its k-mesh is 2×2 shifted for structures and 3×3 for energies, which are extrapolated from a Gaussian smearing of 0.2 eV. Each energy had a search for lower electronic states. rev-vdW-DF2's also tested for a magnet, and the other methods have spin only where it found one. Free molecules and solids were relaxed in rev-vdW-DF2 too, in cells and meshes of their own, and each method has one cutoff for them and the slab. Atoms count as bonded within 1.22 times the sum of their covalent radii plus 0.1 Å, and hollows of different stacking aren't told apart. Wavenumbers are with the slab held still, so by the reduced mass the stretch of a bond to one of its atoms is too low, by up to about half where that atom is much the lighter.", "search": "The learned potential PET-MAD relaxed 112 starts, which were made by docking it at random sites. It then tried 96 changes to the lowest. Another learned potential relaxed 144 more starts. DFT relaxed 3 of the proposed structures.", "known_errors": ["Against 9 binding energies of H, O and small molecules on Ru, Rh and Ir, derived from measurements, the mean absolute error was 0.33 eV (29% of the mean size) in rev-vdW-DF2, 0.49 (43%) in r²SCAN+rVV10, 0.33 (29%) in optB88-vdW and 0.29 (25%) in RPBE. In rev-vdW-DF2, all of them were too strong. RPBE's error is mostly that of NH₃ and two alkanes, which it binds too weakly or not at all. In rev-vdW-DF2, 7 differences between them of over 0.2 eV (0.61 on average) were 25% off, and 100% had the right sign. So rev-vdW-DF2 missed our pass mark (0.2 eV and 25%, with differences under 50% off and 85% right in sign). Trends between faces are barely tested. No measured case had a halogen, a precursor or a large ligand, or was on Mo or a compound.", "A random 75 early fragments were searched again, about three times as hard and from another seed. In rev-vdW-DF2 that found a state over 0.1 eV lower (3% of a mean formation energy) in 6 of them, by at most 0.8 eV. The larger ones among them had had about 50 to 65 starts on PET-MAD, where later ones have 112."], "first_starts_that_became_something_else_on_PET-MAD": {"cyclo[C(O)CCH2CH2CHCCH2CH2]* + H*": 15, "[O][CH]1[CH2][CH2][C]2[CH][CH2][CH2][C]21*": 9, "cyclo[CCCH2CH2CCH(O)CH2CH2]* + H*": 9, "cyclo[C(O)CH2CH2CHCCH2CH2CH]*": 6, "others": 11}, "formation_energy_eV": {"reaction": "H2O(g) + 8 CH4(g) → cyclo[CCH(O)CH2CH2CCHCH2CH2]* + 12 H2(g)", "rev-vdW-DF2": 6.47, "r²SCAN+rVV10": 7.05, "optB88-vdW": 6.51, "RPBE": 10.11, "range": "3.64 eV, 48% of their mean size (0.58 eV without RPBE)", "signs": "agree"}, "in_rev-vdW-DF2": {"bonded": "O to 2 Rh; C to 2 Rh (×2); C to 1 Rh", "bonds_to_the_slab_Å": {"O1–Rh(s)": [2.06, 2.11], "C4–Rh(s)": [2.03, 2.08], "C11–Rh(s)": [2.19], "C13–Rh(s)": [2.04, 2.05]}, "own_bonds_Å": {"O1–C2": 1.43, "C2–C4": 1.51, "C4–C5": 1.52, "C5–C8": 1.55, "C8–C11": 1.53, "C11–C13": 1.48, "C13–C14": 1.52, "C2–C17": 1.55, "C14–C17": 1.56}, "bader_charge_e": -0.77, "bader_charges_e": {"O1": -0.94, "C2": 0.49, "C4": -0.2, "C5": 0.02, "C8": 0.04, "C11": -0.12, "C13": -0.2, "C14": 0.03, "C17": 0.03}, "work_function_eV": {"clean": 5.37, "with_it": 4.4}, "d_band_centre_of_the_bonded_atoms_when_clean_eV": -1.69, "largest_move_of_a_slab_atom_Å": 0.13, "wavenumbers_cm-1": "110 153 159 219 225 263 270 300 338 352 397 452 477 480 482 589 637 691 761 765 784 828 847 883 904 942 971 982 1014 1042 1051 1096 1121 1138 1158 1196 1207 1227 1236 1275 1284 1294 1306 1367 1391 1409 1432 2601 2718 2840 2843 2890 2902 2911 2950 2972 2988", "poses_and_their_eV_above_it_on_the_structures_mesh": [["O to 2 Rh; C to 2 Rh (×2); C to 1 Rh", 0.0], ["O to 2 Rh; C to 2 Rh (×2); C to 1 Rh (×2); H to 1 Rh", 0.25]], "structure_Å": "O1 0.00 0.00 1.61; C2 0.01 -1.18 2.42; H3 -0.86 -1.07 3.10; C4 -0.17 -2.46 1.63; C5 -0.28 -3.70 2.51; H6 -0.87 -3.46 3.42; H7 -0.88 -4.48 1.97; C8 1.05 -4.38 2.92; H9 1.41 -3.97 3.88; H10 0.86 -5.45 3.10; C11 2.16 -4.22 1.88; H12 3.02 -4.89 2.11; C13 2.56 -2.82 1.61; C14 2.60 -1.74 2.68; H15 3.11 -0.86 2.25; H16 3.25 -2.09 3.51; C17 1.26 -1.25 3.32; H18 1.43 -0.25 3.74; H19 1.00 -1.91 4.16; Rh(s) -1.45 0.22 0.09; Rh(s) 1.34 0.22 0.05; Rh(s) -1.42 -2.48 0.04; Rh(s) 1.23 -2.49 0.10; Rh(s) 1.36 -5.14 0.06; Rh(s) 3.91 -2.51 0.10"}, "doubts": ["Some of these results are doubtful; see the notes after them."], "notes_on_the_results": {"doubts": ["In DFT 1 of its 3 starts didn't stay whole, and the lowest of those became cyclo[CCH(O)CH2CH2CCHCHCH2]* + H*, so this minimum may be a high and short-lived one, whose energy is no guide to how strongly the face binds it."]}, "run_times": ["a search for a fragment's poses with the learned potential PET-MAD (99 atoms): 878 s on 16 vCPUs (AMD EPYC).", "relaxations with a learned potential, and not DFT (99 atoms): 22 s on one shared H100.", "rev-vdW-DF2 relaxation of a slab, 4 runs (80 to 99 atoms): 67 to 425 s each on 16 vCPUs (AMD EPYC, Intel Xeon).", "rev-vdW-DF2 single point on a slab, with a search for lower electronic states, 3 runs (80 to 99 atoms): 36 to 720 s each on 16 vCPUs (AMD EPYC, Intel Xeon).", "r²SCAN+rVV10 single point on a slab, with a search for lower electronic states, 2 runs (80 to 99 atoms): 157 to 229 s each on 16 vCPUs (AMD EPYC).", "optB88-vdW single point on a slab, with a search for lower electronic states, 2 runs (80 to 99 atoms): 109 to 129 s each on 16 vCPUs (AMD EPYC, Intel Xeon).", "RPBE single point on a slab, with a search for lower electronic states, 2 runs (80 to 99 atoms): 53 to 153 s each on 16 vCPUs (AMD EPYC, Intel Xeon).", "rev-vdW-DF2 force constants of an adsorbate by finite differences in the DFT code, 4 runs (99 atoms): 635 to 1,657 s each on 16 vCPUs (AMD EPYC, Intel Xeon)."]}